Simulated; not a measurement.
{"formula": "BaTiS3", "space_group": "Pnma", "property": "electric field gradients and quadrupole couplings", "method": {"name": "r²SCAN", "program": "dft", "known_error": "In our tests on 74 crystals, 83 quadrupole couplings of various elements lay typically 10% from the measured ones, and within 25% four times in five, though small ones can be far off."}, "notes": ["The gradients are for atoms at rest. Vzz is the tensor's principal value of largest size. A coupling is the size of eQVzz/h, for the isotope's tabulated quadrupole moment Q (Stone, IAEA, INDC(NDS)-0833, 2021). A site's number counts its element's sites in the structure's order."], "caution": "The crystal's structure or ground state is in some doubt; see the notes after the results.", "values": {"sites": {"Ba": {"Vzz_1e21_V_per_m2": -2.62, "asymmetry": 0.36, "isotope": "137Ba", "quadrupole_coupling_size_MHz": 14.9, "highest_NQR_line_MHz": 7.62}, "Ti": {"Vzz_1e21_V_per_m2": 0.28, "asymmetry": 0.66, "Vzz_axis": "at 71° to its shortest bond (to S)", "isotope": "49Ti", "quadrupole_coupling_size_MHz": 1.66, "highest_NQR_line_MHz": 0.34}, "S1": {"Vzz_1e21_V_per_m2": 4.55, "asymmetry": 0.18, "isotope": "33S", "quadrupole_coupling_size_MHz": 7.64, "highest_NQR_line_MHz": 3.84}, "S2": {"Vzz_1e21_V_per_m2": 4.72, "asymmetry": 0.14, "isotope": "33S", "quadrupole_coupling_size_MHz": 7.93, "highest_NQR_line_MHz": 3.98}}}, "structure": {"cell": {"a": 6.794, "b": 9.611, "c": 6.859}, "sites": [["Ba", "4c", 0.0149, 0.25, 0.4982], ["Ti", "4a", 0, 0, 0], ["S", "4c", 0.001, 0.25, 0.9577], ["S", "8d", 0.2339, 0.522, 0.7349]], "relaxed_in": "r²SCAN", "starting_structure": "a calculated one from the Alexandria database"}, "ground_state": {"method": "r²SCAN", "program": "dft", "energy_above_hull_meV_per_atom": 54, "magnetic_order": "none"}, "notes_on_the_results": {"notes": ["The remaining notes are on the crystal's structure and ground state.", "The crystal lies 54 meV per atom above another structure of this formula, one from Alexandria in space group Cc.", "Another structure of this formula, one from the Materials Project in space group P6_3/mmc, lies 40 meV per atom below the crystal.", "In r²SCAN, a gap as narrow as this crystal's is often half the real one, or less."]}, "run_times": {"this_property": ["r²SCAN single point with electric field gradients (20 atoms, 96 k-points): 33 s on 4 vCPUs (Intel Xeon)."]}}